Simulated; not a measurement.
{"formula": "SrLaGaO4", "space_group": "I4mm", "property": "dielectric response", "method": {"name": "r²SCAN perturbation theory, at 0 K", "program": "dft", "known_error": "In our tests against measurements, in r²SCAN, electronic permittivities of main-group and closed-shell compounds were typically 4% too high (65 crystals), and static ones from 20 to 40 were 16% off (20, mostly measured at room temperature)."}, "notes": ["The indices and the reflectance, at normal incidence, hold well below the gap and above the vibrations, and the polarisability is by Clausius and Mossotti's relation. A single permittivity is a mean over directions, and the single index and the reflectance follow from the mean electronic permittivity. The principal indices are listed lowest first, and the birefringence is their spread.", "Tensors have x along a and y in the plane of a and b, and a Born tensor is that of the atom at its site's listed position, with a row for each direction of the field. An element's sites are numbered in the structure's order.", "The listed frequencies are harmonic, at Γ and transverse, with each degenerate set given once. Stability away from Γ wasn't calculated.", "The static permittivity is for a cell that keeps its shape, so it leaves out any part from a piezoelectric strain.", "The remaining notes are on the crystal's structure and ground state.", "The gap in r²SCAN is typically 20 to 30% too narrow, by our tests."], "structure": {"cell": {"a": 3.849, "c": 12.575}, "sites": [["Sr", "2a", 0, 0, 0], ["La", "2a", 0, 0, 0.2836], ["Ga", "2a", 0, 0, 0.6353], ["O", "2a", 0, 0, 0.4739], ["O", "2a", 0, 0, 0.8068], ["O", "4b", 0, 0.5, 0.147]], "relaxed_in": "r²SCAN", "starting_structure": "a calculated one from the Materials Project"}, "values": {"static_permittivity": 26.6, "electronic_permittivity": 4.21, "ionic_permittivity": 22.4, "refractive_index": 2.05, "principal_refractive_indices": [2.039, 2.039, 2.078], "birefringence": 0.039, "reflectance_below_the_gap": 0.119, "electronic_polarisability_Å3_per_formula_unit": 11.5, "static_permittivity_tensor": [[29.5, 0, 0], [0, 29.5, 0], [0, 0, 20.8]], "electronic_permittivity_tensor": [[4.16, 0, 0], [0, 4.16, 0], [0, 0, 4.32]], "born_charges_e": [{"site": "Sr", "mean": 2.5, "tensor": [[2.35, 0, 0], [0, 2.35, 0], [0, 0, 2.79]]}, {"site": "La", "mean": 4.07, "tensor": [[3.98, 0, 0], [0, 3.98, 0], [0, 0, 4.24]]}, {"site": "Ga", "mean": 3.31, "tensor": [[3.3, 0, 0], [0, 3.3, 0], [0, 0, 3.33]]}, {"site": "O1", "mean": -2.48, "tensor": [[-1.93, 0, 0], [0, -1.93, 0], [0, 0, -3.58]]}, {"site": "O2", "mean": -2.53, "tensor": [[-2.57, 0, 0], [0, -2.57, 0], [0, 0, -2.44]]}, {"site": "O3", "mean": -2.43, "tensor": [[-2.8, 0, 0], [0, -2.34, 0], [0, 0, -2.17]]}], "infrared_active_frequencies_cm-1": [100, 148, 186, 223, 239, 259, 264, 319, 463, 519, 653], "permittivity_that_each_adds": [5.35, 7.65, 0.0, 0.02, 0.98, 5.41, 0.02, 2.66, 0.0, 0.05, 0.21], "other_optical_frequencies_cm-1": [299], "highest_polar_longitudinal_frequency_cm-1": 697}, "measured": ["Measured on LaSrGaO4 (tetragonal, I4/mmm): electronic permittivity 4.02 (along c, infrared reflectance).", "Measured on LaSrGaO4 (tetragonal, I4/mmm): electronic permittivity 4.54 (along a, infrared reflectance).", "Measured on SrLaGaO4 (alloy, I4/mmm): highest zone-centre phonon 663.2 cm⁻¹ (300 K, infrared reflectance fit).", "Measured on SrLaGaO4 (alloy, I4/mmm): refractive index 2.053 (along c, ellipsometry at 488 nm).", "Measured on SrLaGaO4 (alloy, I4/mmm): refractive index 2.0189 (in the basal plane, ellipsometry at 488 nm).", "Measured on SrLaGaO4 (I4/mmm): static permittivity 22.", "Measured on SrLaGaO4 (alloy, I4/mmm): static permittivity 22 (microwave)."], "ground_state": {"method": "r²SCAN", "program": "dft", "energy_above_hull_meV_per_atom": 0, "magnetic_order": "none"}, "notes_on_the_results": {"notes": ["Of the 22.4 that the ions add to the mean permittivity, 7.65 comes from the vibration at 148 cm⁻¹ (kinetic energy 47% Sr, 36% O and 16% Ga), 5.41 from that at 259 cm⁻¹ (81% O) and 5.35 from that at 100 cm⁻¹ (56% La, 27% Sr and 13% O). The polar vibrations' mean frequency, weighted by what each adds and taken over inverse squares, is 149 cm⁻¹.", "The lowest optical vibration's kinetic energy is 56% La, 27% Sr and 13% O, and the highest one's 94% O."]}, "run_times": {"this_property": ["r²SCAN DFPT Γ-point phonons, permittivity and Born charges with their ground state (7 atoms, 100 k-points, further k-points of its own for the field's response): 29 s on 4 vCPUs (AMD EPYC)."]}}